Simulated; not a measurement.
{"formula": "YCu2F6", "space_group": "C2/m", "property": "relaxed structure and formation energy", "method": {"name": "r²SCAN", "program": "dft", "known_error": "On oxides and halides in our tests, it missed measured formation enthalpies by 0.07 eV per atom and volumes by 1% on average. Its competing phases and elements may have used one too. Put on one zero, their energies agreed within 0.13 meV per atom in nine of ten, but about one magnetic run in fifty ended in another state."}, "notes": ["A learned potential took the relaxation's first steps, and DFT finished it. No distortion of lower symmetry was looked for, except any that an order of spins or orbitals brings, so the crystal may be unstable against one.", "The hull is built from a list of measured and predicted phases of these elements, in the same method. Most of those were relaxed by a learned potential and then loosely by DFT, which in a few left the potential's cell as it was.", "In our tests the cohesive energies of 22 transition metals missed by 0.4 eV per atom on average, and a compound carries its elements' errors in proportion.", "The states at the Fermi level are averaged over about 0.1 eV.", "A label such as F1 counts that element's sites, in the structure's order.", "The formation energy is relative to hcp Y (ferromagnetic in r²SCAN, unlike the real metal; the moments lower that metal by about 40 meV per Y atom), fcc Cu and F₂ molecules.", "Our list of phases has no other structure of this formula, so none was compared.", "Without a U, r²SCAN can turn an insulating oxide or halide with moments into a metal.", "r²SCAN can give a metal moments that are too large, or that the real one lacks, and can choose the wrong order."], "caution": "Some of these results are doubtful; see the notes after them.", "values": {"formation_energy_eV_per_atom": -2.79, "energy_above_hull_meV_per_atom": 120, "cohesive_energy_eV_per_atom": 4.7, "band_gap_eV": 0.0, "states_at_fermi_level_per_eV_per_atom": 0.36, "unenhanced_sommerfeld_coefficient_mJ_per_K2_per_mol_of_atoms": 0.84, "density_g_per_cm3": 4.5, "volume_Å3_per_atom": 13.54, "magnetic_order": "ferromagnetic", "kind_of_order_is_decided_in_this_method": false, "net_moment_μB_per_formula_unit": 1.0, "dimensions_of_bonding": 3, "is_polar": false, "nearest_neighbours_Å": {"Cu–F": 1.96, "Y–F": 2.2}, "neighbours": {"Y": "8 F (2 at 2.20, 4 at 2.32 and 2 at 2.36 Å) [YF₈ cube]", "Cu": "6 F (5 at 1.96 to 2.23 and 1 at 2.73 Å)", "F1": "2 Cu at 1.96 and 2.23 Å and 1 Y at 2.20 Å", "F2": "3 Cu (2 at 2.04 and 1 at 2.73 Å, the nearest two 149° apart) and 1 Y at 2.36 Å", "F3": "1 Cu at 1.99 Å and 2 Y at 2.32 Å"}, "shortest_distances_of_other_pairs_Å": {"Cu–Cu": 3.19, "Y–Cu": 3.45, "Y–Y": 3.93}, "lowest_mixture_of_other_formulas": [{"formula": "CuF2", "space_group": "P2_1/c", "share_of_atoms": 0.5, "formation_energy_eV_per_atom": -1.833, "structure_is_from": "the Materials Project"}, {"formula": "YF3", "space_group": "Pnma", "share_of_atoms": 0.444, "formation_energy_eV_per_atom": -4.486, "structure_is_from": "the Materials Project"}, {"formula": "Cu", "share_of_atoms": 0.056}], "energy_above_that_mixture_meV_per_atom": 120}, "structure": {"cell": {"a": 10.804, "b": 3.926, "c": 7.133, "beta": 126.32}, "sites": [["Y", "2a", 0, 0, 0], ["Cu", "4i", 0.1815, 0, 0.6327], ["F", "4i", -0.0009, 0, 0.3069], ["F", "4i", 0.2585, 0, 0.3312], ["F", "4i", 0.3717, 0, 0.9571]], "relaxed_in": "r²SCAN", "before_relaxation": {"source": "a calculated one from the Alexandria database", "space_group": "C2/m", "cell": {"a": 11.085, "b": 3.973, "c": 7.234, "beta": 126.79}, "sites": [["Y", "2a", 0, 0, 0], ["Cu", "4i", 0.1811, 0, 0.6372], ["F", "4i", 0.002, 0, 0.3086], ["F", "4i", 0.2579, 0, 0.3252], ["F", "4i", 0.3742, 0, 0.959]]}}, "notes_on_the_results": {"notes": ["Through its 8 F, Y shares edges with 2 Y and 6 Cu, and corners with 2 Cu. Through its 6 F, Cu shares edges with 3 Y and 3 Cu, and corners with 1 Y and 2 Cu (Cu–F–Cu 149°).", "The magnetic order is undecided, since the lowest states are too close to rank with confidence."]}, "run_times": {"relaxation_and_ground_state": ["The learned potential PET-MAD, first guess at the structure, which DFT may not use (9 atoms): 13 s on 4 vCPUs (AMD EPYC).", "r²SCAN single point, 6 runs (9 atoms): from 10 s (80 k-points, spin-polarised) to 23 s (240 k-points, spin-polarised, light settings) on 4 vCPUs (AMD EPYC), summing to 92 s.", "r²SCAN single point, 15 runs (spin-polarised): from 9 s (18 atoms, 120 k-points, light settings) to 42 s (36 atoms, 72 k-points, light settings) on 16 vCPUs (AMD EPYC), summing to 4.1 min.", "r²SCAN relaxation (9 atoms, 360 k-points, spin-polarised, 6 steps): 16 s on 16 vCPUs (AMD EPYC).", "r²SCAN single point with band energies, 2 runs (9 atoms, 900 k-points, spin-polarised): 19 s (bands at 20 k-points) and 24 s (bands at 477 k-points) on 16 vCPUs (AMD EPYC).", "Together these used 89 vCPU-minutes."]}}